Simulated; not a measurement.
{"formula": "CsTiPSe5", "space_group": "P-1", "property": "electric field gradients and quadrupole couplings", "method": {"name": "r²SCAN+rVV10", "program": "dft", "known_error": "In our tests on 74 crystals, 83 quadrupole couplings of various elements lay typically 10% from the measured ones, and within 25% four times in five, though small ones can be far off."}, "notes": ["The gradients are for atoms at rest. Vzz is the tensor's principal value of largest size. A coupling is the size of eQVzz/h, for the isotope's tabulated quadrupole moment Q (Stone, IAEA, INDC(NDS)-0833, 2021). A site's number counts its element's sites in the structure's order.", "The remaining notes are on the crystal's structure and ground state.", "The gap in r²SCAN+rVV10 is typically 20 to 30% too narrow, by our tests."], "caution": "Some of these results are doubtful; see the notes after them.", "structure": {"cell": {"a": 6.903, "b": 7.459, "c": 9.524, "alpha": 104.84, "beta": 99.56, "gamma": 91.45}, "sites": [["Cs", "2i", 0.2288, 0.1748, 0.4878], ["Ti", "2i", 0.0005, 0.7774, 1.0006], ["P", "2i", 0.2199, 0.5949, 0.2741], ["Se", "2i", 0.0993, 0.4487, 0.833], ["Se", "2i", 0.1687, 0.963, 0.8729], ["Se", "2i", 0.27, 0.6776, 0.5103], ["Se", "2i", 0.332, 0.3256, 0.1681], ["Se", "2i", 0.3351, 0.8023, 0.1719]], "relaxed_in": "r²SCAN+rVV10", "starting_structure": "a guess, made by putting other elements into another crystal's structure, and relaxing or resizing it with learned potentials"}, "values": {"sites": {"Cs": {"Vzz_1e21_V_per_m2": -3.68, "asymmetry": 0.44, "isotope": "133Cs", "quadrupole_coupling_size_MHz": 0.305, "highest_NQR_line_MHz": 0.064}, "Ti": {"Vzz_1e21_V_per_m2": -2.65, "asymmetry": 0.45, "Vzz_axis": "at 60° to its shortest bond (to Se)", "isotope": "49Ti", "quadrupole_coupling_size_MHz": 15.8, "highest_NQR_line_MHz": 3.32}, "P": {"Vzz_1e21_V_per_m2": -1.97, "asymmetry": 0.79}, "Se1": {"Vzz_1e21_V_per_m2": 35.1, "asymmetry": 0.23}, "Se2": {"Vzz_1e21_V_per_m2": 4.73, "asymmetry": 0.9}, "Se3": {"Vzz_1e21_V_per_m2": 46.5, "asymmetry": 0.03}, "Se4": {"Vzz_1e21_V_per_m2": 40.3, "asymmetry": 0.26}, "Se5": {"Vzz_1e21_V_per_m2": 39.9, "asymmetry": 0.29}}}, "ground_state": {"method": "r²SCAN+rVV10", "program": "dft", "energy_above_hull_meV_per_atom": 0, "magnetic_order": "none"}, "notes_on_the_results": {"notes": ["Where the asymmetry is near 1, Vzz's sign and axis say little.", "The remaining notes are on the crystal's structure and ground state.", "The crystal's relaxation moved far from the starting structure."]}, "run_times": {"this_property": ["r²SCAN+rVV10 single point with electric field gradients (16 atoms, 96 k-points): 26 s on 16 vCPUs (Intel Xeon)."]}}